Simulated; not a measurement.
{"formula": "TiAuIn", "space_group": "P6_3/mmc", "property": "plasma frequency and Fermi velocity", "method": {"name": "r²SCAN", "program": "The DFT code and BoltzTraP2 26.3.1", "known_error": "In our tests on 28 metals, its plasma frequencies missed the measured ones by 13% in the median and were mostly too high, most of all in the magnets Fe and FeSn, at 1.7 and 2.6 times the measured."}, "notes": ["BoltzTraP2 interpolated the bands from 144 irreducible k-points. The sums over the Fermi surface are at 300 K, without spin–orbit coupling. The plasma frequency is Drude's, unscreened. All electrons are taken to have one mean free path λ, which isn't calculated. Correlations that make electrons heavier are left out."], "structure": {"cell": {"a": 4.633, "c": 5.971}, "sites": [["Ti", "2c", "1/3", "2/3", 0.25], ["Au", "2d", "1/3", "2/3", 0.75], ["In", "2a", 0, 0, 0]], "relaxed_in": "r²SCAN", "starting_structure": "a calculated one from the Alexandria database"}, "values": {"plasma_frequency_eV": 3.21, "rms_fermi_velocity_1e5_m_per_s": 4.17, "resistivity_times_mean_free_path_1e-16_ohm_m2": 21.0, "lowest_plasma_frequency_eV": 3.18, "highest_plasma_frequency_eV": 3.26, "resistivity_times_mean_free_path_along_best_axis_1e-16_ohm_m2": 20.3, "resistivity_times_mean_free_path_along_worst_axis_1e-16_ohm_m2": 22.5}, "ground_state": {"method": "r²SCAN", "program": "dft", "energy_above_hull_meV_per_atom": 83, "magnetic_order": "none"}, "notes_on_the_results": {"notes": ["The plasma frequency is 3.18 eV in the ab plane and 3.26 along c, with a root mean square of 3.21. On their own k-mesh, these sums have 0.42 states per eV and atom at the Fermi level.", "The resistivity times λ is 20.3 × 10⁻¹⁶ Ω m² in the ab plane and 22.5 along c, with a harmonic mean of 21.0.", "The remaining notes are on the crystal's structure and ground state.", "Another structure of this formula, one built by analogy with a form of ZrAuIn, in space group F-43m, lies 79 meV per atom below the crystal."]}, "run_times": {"this_property": ["r²SCAN single point with band energies, 2 runs (6 atoms, 567 k-points): 11 s (bands at 70 k-points) and 14 s (bands at 144 k-points) on 4 vCPUs (Intel Xeon).", "r²SCAN single point with band energies (6 atoms, 567 k-points, bands at 320 k-points): 5 s on 16 vCPUs (Intel Xeon).", "BoltzTraP2, band interpolation and Boltzmann transport, 2 runs (6 atoms, 5 bands): 8 s (144 irreducible k-points) and 9 s (70 irreducible k-points) on 4 vCPUs (Intel Xeon).", "Together these used 4.1 vCPU-minutes."]}}